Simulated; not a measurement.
{"formula": "Mn3Sb2O4I4", "space_group": "Cmce", "property": "infrared spectrum", "method": {"name": "r²SCAN+U+rVV10 (U = 1.7 eV on Mn), from the harmonic vibrations at Γ and the Born charges, with those charges from Berry phases, and with the electronic permittivity in HSE06", "program": "dft", "known_error": "In our tests of r²SCAN on 200 measured infrared and Raman lines of 41 crystals, half of the frequencies were within 1.6% and nine in ten within 7%, soft ones worst, but no intensity was compared with a measurement; none of those tests was on a magnet."}, "notes": ["By symmetry, the optical modes are 10Ag + 8B1g + 7B2g + 11B3g, seen in Raman spectra alone; 13B1u + 12B2u + 7B3u, seen in infrared spectra alone; and 7Au, seen in neither.", "Only a few kinds of bond are examined in naming a mode's motion, so it may also stretch others.", "The magnetic order has less symmetry than the atoms, and the modes are averaged over its domains, so any splitting that it causes is left out.", "The lines are at their harmonic, transverse frequencies. Stability away from Γ wasn't calculated. Intensities are areas, averaged over directions and for a mole of the formula as it's written. A relative one has the largest as 100, and is null where symmetry forbids the line. Brackets give the direction of the field that is absorbed. Only the main shares of the kinetic energy are given.", "The values leave out spin–orbit coupling.", "The remaining notes are on the crystal's structure and ground state.", "In our tests on oxides, the gap in r²SCAN with a U missed measured ones by 0.5 eV on average, and was about as often too wide as too narrow.", "r²SCAN+U+rVV10 can choose the wrong magnetic order, or give one to a crystal that really has none."], "caution": "Some of these results are doubtful; see the notes after them.", "structure": {"cell": {"a": 6.504, "b": 13.604, "c": 14.974}, "sites": [["Mn", "4a", 0, 0, 0], ["Mn", "8e", 0.25, 0.0115, 0.25], ["Sb", "8f", 0, 0.1012, 0.4449], ["O", "8d", 0.3082, 0, 0], ["O", "8f", 0, 0.0378, 0.3281], ["I", "8f", 0, 0.1335, 0.8417], ["I", "8f", 0, 0.1676, 0.1258]], "relaxed_in": "r²SCAN+U+rVV10 (U = 1.7 eV on Mn)", "starting_structure": "a calculated one from the Materials Project"}, "values": {"infrared_active_lines": 32, "strongest_line_cm-1": 517, "its_intensity_km_per_mol": 1663, "total_intensity_km_per_mol": 6312, "highest_polar_longitudinal_frequency_cm-1": 682, "lines": [{"frequency_cm-1": 20, "symmetry": "Au", "relative_intensity": null, "raman_active": false, "kinetic_energy": "I 57%, Mn 24%, Sb 16%"}, {"frequency_cm-1": 31, "symmetry": "B1g", "relative_intensity": null, "raman_active": true, "kinetic_energy": "I 81%, Mn 17%"}, {"frequency_cm-1": 31, "symmetry": "B1u (∥ c)", "relative_intensity": 0, "raman_active": false, "kinetic_energy": "I 45%, Sb 32%, Mn 16%"}, {"frequency_cm-1": 33, "symmetry": "B2g", "relative_intensity": null, "raman_active": true, "kinetic_energy": "I 77%, Mn 22%"}, {"frequency_cm-1": 34, "symmetry": "Ag", "relative_intensity": null, "raman_active": true, "kinetic_energy": "I 56%, Mn 27%"}, {"frequency_cm-1": 44, "symmetry": "B2u (∥ b)", "relative_intensity": 0, "raman_active": false, "kinetic_energy": "Mn 42%, I 38%, Sb 16%"}, {"frequency_cm-1": 46, "symmetry": "B3u (∥ a)", "relative_intensity": 1, "raman_active": false, "kinetic_energy": "I 67%, Mn 25%"}, {"frequency_cm-1": 48, "symmetry": "B1g", "relative_intensity": null, "raman_active": true, "kinetic_energy": "I 89%"}, {"frequency_cm-1": 55, "symmetry": "B3u (∥ a)", "relative_intensity": 8, "raman_active": false, "kinetic_energy": "I 49%, Sb 38%"}, {"frequency_cm-1": 55, "symmetry": "B3g", "relative_intensity": null, "raman_active": true, "kinetic_energy": "I 67%, Sb 17%"}, {"frequency_cm-1": 56, "symmetry": "B2u (∥ b)", "relative_intensity": 0, "raman_active": false, "kinetic_energy": "I 82%"}, {"frequency_cm-1": 58, "symmetry": "Au", "relative_intensity": null, "raman_active": false, "kinetic_energy": "I 60%, Sb 27%"}, {"frequency_cm-1": 58, "symmetry": "B2g", "relative_intensity": null, "raman_active": true, "kinetic_energy": "I 68%, Mn 20%"}, {"frequency_cm-1": 62, "symmetry": "B3g", "relative_intensity": null, "raman_active": true, "kinetic_energy": "I 81%"}, {"frequency_cm-1": 62, "symmetry": "B1u (∥ c)", "relative_intensity": 2, "raman_active": false, "kinetic_energy": "I 75%"}, {"frequency_cm-1": 64, "symmetry": "Ag", "relative_intensity": null, "raman_active": true, "kinetic_energy": "I 90%"}, {"frequency_cm-1": 67, "symmetry": "Au", "relative_intensity": null, "raman_active": false, "kinetic_energy": "I 36%, Sb 31%, Mn 29%"}, {"frequency_cm-1": 71, "symmetry": "B1u (∥ c)", "relative_intensity": 1, "raman_active": false, "kinetic_energy": "I 45%, Mn 27%, Sb 24%"}, {"frequency_cm-1": 72, "symmetry": "B2u (∥ b)", "relative_intensity": 0, "raman_active": false, "kinetic_energy": "I 58%, Sb 27%"}, {"frequency_cm-1": 72, "symmetry": "B1g", "relative_intensity": null, "raman_active": true, "kinetic_energy": "Sb 78%, Mn 16%"}, {"frequency_cm-1": 76, "symmetry": "Ag", "relative_intensity": null, "raman_active": true, "kinetic_energy": "I 89%"}, {"frequency_cm-1": 78, "symmetry": "B3g", "relative_intensity": null, "raman_active": true, "kinetic_energy": "I 95%"}, {"frequency_cm-1": 78, "symmetry": "B2u (∥ b)", "relative_intensity": 0, "raman_active": false, "kinetic_energy": "I 45%, Sb 34%, Mn 16%"}, {"frequency_cm-1": 78, "symmetry": "B1u (∥ c)", "relative_intensity": 2, "raman_active": false, "kinetic_energy": "Sb 42%, I 41%"}, {"frequency_cm-1": 87, "symmetry": "B2g", "relative_intensity": null, "raman_active": true, "kinetic_energy": "Sb 79%, I 17%"}, {"frequency_cm-1": 90, "symmetry": "B3g", "relative_intensity": null, "raman_active": true, "kinetic_energy": "I 92%"}, {"frequency_cm-1": 93, "symmetry": "B1g", "relative_intensity": null, "raman_active": true, "kinetic_energy": "Mn 66%, I 26%"}, {"frequency_cm-1": 94, "symmetry": "B2g", "relative_intensity": null, "raman_active": true, "kinetic_energy": "Mn 57%, I 38%"}, {"frequency_cm-1": 94, "symmetry": "Au", "relative_intensity": null, "raman_active": false, "kinetic_energy": "Mn 54%, I 46%"}, {"frequency_cm-1": 96, "symmetry": "B3u (∥ a)", "relative_intensity": 7, "raman_active": false, "kinetic_energy": "Mn 69%, I 30%"}, {"frequency_cm-1": 96, "symmetry": "Ag", "relative_intensity": null, "raman_active": true, "kinetic_energy": "I 96%"}, {"frequency_cm-1": 98, "symmetry": "B1u (∥ c)", "relative_intensity": 3, "raman_active": false, "kinetic_energy": "I 54%, Mn 28%"}, {"frequency_cm-1": 102, "symmetry": "B1u (∥ c)", "relative_intensity": 10, "raman_active": false, "kinetic_energy": "I 49%, Mn 41%"}, {"frequency_cm-1": 104, "symmetry": "B3g", "relative_intensity": null, "raman_active": true, "kinetic_energy": "I 50%, Sb 37%"}, {"frequency_cm-1": 107, "symmetry": "B2u (∥ b)", "relative_intensity": 0, "raman_active": false, "kinetic_energy": "I 58%, Mn 40%"}, {"frequency_cm-1": 120, "symmetry": "Ag", "relative_intensity": null, "raman_active": true, "kinetic_energy": "I 60%, Sb 27%"}, {"frequency_cm-1": 122, "symmetry": "B2u (∥ b)", "relative_intensity": 2, "raman_active": false, "kinetic_energy": "Sb 44%, Mn 25%, I 23%"}, {"frequency_cm-1": 126, "symmetry": "B1g", "relative_intensity": null, "raman_active": true, "kinetic_energy": "Mn 55%, O 28%"}, {"frequency_cm-1": 129, "symmetry": "B1u (∥ c)", "relative_intensity": 3, "raman_active": false, "kinetic_energy": "Mn 72%, I 25%"}, {"frequency_cm-1": 142, "symmetry": "B3u (∥ a)", "relative_intensity": 0, "raman_active": false, "kinetic_energy": "Mn 77%, O 17%"}, {"frequency_cm-1": 142, "symmetry": "B2u (∥ b)", "relative_intensity": 0, "raman_active": false, "kinetic_energy": "Mn 65%, I 25%"}, {"frequency_cm-1": 154, "symmetry": "B2u (∥ b)", "relative_intensity": 5, "raman_active": false, "kinetic_energy": "Mn 51%, O 25%"}, {"frequency_cm-1": 156, "symmetry": "Ag", "relative_intensity": null, "raman_active": true, "kinetic_energy": "Mn 51%, Sb 37%"}, {"frequency_cm-1": 159, "symmetry": "B1u (∥ c)", "relative_intensity": 2, "raman_active": false, "kinetic_energy": "O 92%"}, {"frequency_cm-1": 166, "symmetry": "B3g", "relative_intensity": null, "raman_active": true, "kinetic_energy": "Mn 72%"}, {"frequency_cm-1": 168, "symmetry": "B1u (∥ c)", "relative_intensity": 3, "raman_active": false, "kinetic_energy": "Mn 82%"}, {"frequency_cm-1": 174, "symmetry": "B2u (∥ b)", "relative_intensity": 6, "raman_active": false, "kinetic_energy": "O 64%, Mn 22%"}, {"frequency_cm-1": 198, "symmetry": "B3g", "relative_intensity": null, "raman_active": true, "kinetic_energy": "O 50%, Sb 30%, Mn 19%"}, {"frequency_cm-1": 206, "symmetry": "B2g", "relative_intensity": null, "raman_active": true, "kinetic_energy": "O 97%"}, {"frequency_cm-1": 208, "symmetry": "Ag", "relative_intensity": null, "raman_active": true, "kinetic_energy": "Sb 59%, O 40%"}, {"frequency_cm-1": 221, "symmetry": "B1g", "relative_intensity": null, "raman_active": true, "kinetic_energy": "O 81%, Mn 15%"}, {"frequency_cm-1": 254, "symmetry": "B3g", "relative_intensity": null, "raman_active": true, "kinetic_energy": "Sb 65%, O 20%, Mn 15%"}, {"frequency_cm-1": 270, "symmetry": "B1u (∥ c)", "relative_intensity": 2, "raman_active": false, "kinetic_energy": "Mn 59%, O 38%"}, {"frequency_cm-1": 271, "symmetry": "Ag", "relative_intensity": null, "raman_active": true, "kinetic_energy": "Sb 51%, O 48%"}, {"frequency_cm-1": 279, "symmetry": "Au", "relative_intensity": null, "raman_active": false, "kinetic_energy": "Mn 73%, Sb 22%"}, {"frequency_cm-1": 280, "symmetry": "B3u (∥ a)", "relative_intensity": 0, "raman_active": false, "kinetic_energy": "Mn 73%, Sb 23%"}, {"frequency_cm-1": 312, "symmetry": "B3g", "relative_intensity": null, "raman_active": true, "kinetic_energy": "Mn 63%, Sb 20%, O 16%"}, {"frequency_cm-1": 319, "symmetry": "B2u (∥ b)", "relative_intensity": 10, "raman_active": false, "kinetic_energy": "O 89%"}, {"frequency_cm-1": 335, "symmetry": "B1u (∥ c)", "relative_intensity": 0, "raman_active": false, "kinetic_energy": "O 55%, Mn 29%, Sb 17%"}, {"frequency_cm-1": 429, "symmetry": "B2g", "relative_intensity": null, "raman_active": true, "kinetic_energy": "O 98%", "motion": "stretches Mn–O"}, {"frequency_cm-1": 431, "symmetry": "Au", "relative_intensity": null, "raman_active": false, "kinetic_energy": "O 99%", "motion": "stretches Mn–O"}, {"frequency_cm-1": 454, "symmetry": "B1g", "relative_intensity": null, "raman_active": true, "kinetic_energy": "O 81%, Mn 17%", "motion": "stretches Mn–O"}, {"frequency_cm-1": 458, "symmetry": "B3u (∥ a)", "relative_intensity": 49, "raman_active": false, "kinetic_energy": "O 79%, Mn 20%", "motion": "stretches Mn–O"}, {"frequency_cm-1": 481, "symmetry": "B2g", "relative_intensity": null, "raman_active": true, "kinetic_energy": "O 97%", "motion": "stretches Sb–O"}, {"frequency_cm-1": 482, "symmetry": "B1g", "relative_intensity": null, "raman_active": true, "kinetic_energy": "O 95%", "motion": "stretches Sb–O"}, {"frequency_cm-1": 517, "symmetry": "B1u (∥ c)", "relative_intensity": 100, "raman_active": false, "kinetic_energy": "O 90%", "motion": "stretches Sb–O"}, {"frequency_cm-1": 561, "symmetry": "B2u (∥ b)", "relative_intensity": 30, "raman_active": false, "kinetic_energy": "O 90%", "motion": "stretches Sb–O"}, {"frequency_cm-1": 566, "symmetry": "B3u (∥ a)", "relative_intensity": 70, "raman_active": false, "kinetic_energy": "O 87%", "motion": "stretches Mn–O and Sb–O"}, {"frequency_cm-1": 566, "symmetry": "Au", "relative_intensity": null, "raman_active": false, "kinetic_energy": "O 87%", "motion": "stretches Mn–O and Sb–O"}, {"frequency_cm-1": 638, "symmetry": "Ag", "relative_intensity": null, "raman_active": true, "kinetic_energy": "O 94%", "motion": "stretches Sb–O"}, {"frequency_cm-1": 657, "symmetry": "B3g", "relative_intensity": null, "raman_active": true, "kinetic_energy": "O 94%", "motion": "stretches Sb–O and Mn–O"}, {"frequency_cm-1": 658, "symmetry": "B1u (∥ c)", "relative_intensity": 37, "raman_active": false, "kinetic_energy": "O 92%", "motion": "stretches Sb–O"}, {"frequency_cm-1": 658, "symmetry": "B2u (∥ b)", "relative_intensity": 24, "raman_active": false, "kinetic_energy": "O 93%", "motion": "stretches Sb–O"}, {"frequency_cm-1": 693, "symmetry": "Ag", "relative_intensity": null, "raman_active": true, "kinetic_energy": "O 98%", "motion": "stretches Sb–O and Mn–O"}, {"frequency_cm-1": 700, "symmetry": "B3g", "relative_intensity": null, "raman_active": true, "kinetic_energy": "O 96%", "motion": "stretches Sb–O and Mn–O"}]}, "ground_state": {"method": "r²SCAN+U+rVV10", "program": "dft", "energy_above_hull_meV_per_atom": 0, "magnetic_order": "antiferromagnetic"}, "notes_on_the_results": {"notes": ["Those differ slightly, which adds to the error of any difference between the runs, and can by itself fail a check.", "The field's k-mesh was a little too coarse. So HSE06's response is corrected by half of the change that PBEsol+U shows from that mesh to a converged one, since HSE06's electronic permittivity changed by about that share in our tests. Uncorrected, the mean electronic permittivity is 4.42. In our tests HSE06's electronic permittivity was 5% below the measured one in MnO, and 7 to 25% below PBEsol+U's in four oxides.", "The Born charges, as means over directions and each element's atoms, are 2.49 for Mn, 3.41 for Sb, −2.26 for O and −1.32 for I. A line's dipole needn't follow from the mean Born charges, since their principal values run from 1.96 to 2.87 for Mn, from 2.57 to 3.89 for Sb, from −3.58 to −0.85 for O and from −2.10 to −0.94 for I.", "The lowest vibration at Γ, at 20 cm⁻¹, is too near zero to tell whether the crystal would distort."]}, "run_times": {"this_property": ["r²SCAN+U+rVV10 finite-difference Γ-point phonons with their ground state (26 atoms, 24 k-points, spin-polarised): 47 min on 16 vCPUs (Intel Xeon).", "r²SCAN+U+rVV10 single point with Berry-phase polarisation, 40 runs (26 atoms, 50 k-points, spin-polarised): 47 s to 2.8 min each on 16 vCPUs, summing to 64 min.", "HSE06 single point (26 atoms, 12 k-points, spin-polarised): 1.9 min on 16 vCPUs (Intel Xeon).", "HSE06 DFPT permittivity and Born charges with their ground state (26 atoms, 12 k-points, spin-polarised): 91 min on 32 vCPUs (Intel Xeon).", "PBEsol+U single point (26 atoms, 16 k-points, spin-polarised): 29 s on 4 vCPUs (AMD EPYC).", "PBEsol+U single point (26 atoms, 80 k-points, spin-polarised): 32 s on 16 vCPUs (AMD EPYC).", "PBEsol+U single point with band energies, 3 runs (26 atoms, 80 k-points, spin-polarised): from 1.7 min (bands at 38 k-points) to 2.7 min (bands at 56 k-points) on 16 vCPUs (Intel Xeon), summing to 7.0 min.", "PBEsol+U DFPT permittivity and Born charges with their ground state (26 atoms, 12 k-points, spin-polarised): 11 min on 16 vCPUs (Intel Xeon).", "PBEsol+U DFPT permittivity and Born charges with their ground state (26 atoms, 24 k-points, further k-points of its own for the field's response, spin-polarised): 4.2 min on 16 vCPUs (Intel Xeon).", "Together these used 85 vCPU-hours."]}}